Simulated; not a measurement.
{"formula": "Sc4IrAg3", "space_group": "P4/mmm", "property": "plasma frequency and Fermi velocity", "method": {"name": "r²SCAN", "program": "The DFT code and BoltzTraP2 26.3.1", "known_error": "In our tests on 28 metals, its plasma frequencies missed the measured ones by 13% in the median and were mostly too high, most of all in the magnets Fe and FeSn, at 1.7 and 2.6 times the measured."}, "notes": ["BoltzTraP2 interpolated the bands from 360 irreducible k-points. The sums over the Fermi surface are at 300 K, without spin–orbit coupling. The plasma frequency is Drude's, unscreened. All electrons are taken to have one mean free path λ, which isn't calculated. Correlations that make electrons heavier are left out."], "values": {"plasma_frequency_eV": 5.04, "rms_fermi_velocity_1e5_m_per_s": 5.07, "resistivity_times_mean_free_path_1e-16_ohm_m2": 10.4, "lowest_plasma_frequency_eV": 4.98, "highest_plasma_frequency_eV": 5.08, "resistivity_times_mean_free_path_along_best_axis_1e-16_ohm_m2": 10.1, "resistivity_times_mean_free_path_along_worst_axis_1e-16_ohm_m2": 11.1}, "structure": {"cell": {"a": 3.309, "c": 13.901}, "sites": [["Sc", "2g", 0, 0, 0.1118], ["Sc", "2g", 0, 0, 0.3709], ["Ir", "1c", 0.5, 0.5, 0], ["Ag", "1d", 0.5, 0.5, 0.5], ["Ag", "2h", 0.5, 0.5, 0.2435]], "relaxed_in": "r²SCAN", "starting_structure": "a calculated one from the Alexandria database"}, "ground_state": {"method": "r²SCAN", "program": "dft", "energy_above_hull_meV_per_atom": 27, "magnetic_order": "none"}, "notes_on_the_results": {"notes": ["The plasma frequency is 5.08 eV in the ab plane and 4.98 along c, with a root mean square of 5.04. On their own k-mesh, these sums have 0.72 states per eV and atom at the Fermi level.", "The resistivity times λ is 10.1 × 10⁻¹⁶ Ω m² in the ab plane and 11.1 along c, with a harmonic mean of 10.4.", "The remaining notes are on the crystal's structure and ground state.", "Another structure of this formula, one built by analogy with a form of Sc₄Ag₃In, in space group R-3m, lies 21 meV per atom below the crystal."]}, "run_times": {"this_property": ["r²SCAN single point with band energies, 2 runs (8 atoms, 288 k-points): 14 s (bands at 63 k-points) and 20 s (bands at 144 k-points) on 4 vCPUs (AMD EPYC).", "r²SCAN single point with band energies, 3 runs (8 atoms, 288 k-points): from 11 s (bands at 320 k-points) to 21 s (bands at 360 k-points) on 16 vCPUs, summing to 44 s.", "BoltzTraP2, band interpolation and Boltzmann transport, 3 runs (8 atoms, 8 bands): from 7 s (63 irreducible k-points) to 12 s (360 irreducible k-points) on 4 vCPUs (AMD EPYC), summing to 30 s.", "Together these used 16 vCPU-minutes."]}}